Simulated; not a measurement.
{"formula": "CsTl2RhF6", "space_group": "P2_1/c", "property": "orbital make-up of the electronic states", "method": {"name": "r²SCAN, with Löwdin's projections of the states", "program": "our DFT code", "known_error": "In our tests on 61 crystals, our DFT code and VASP agreed within 0.05 eV on a centre and 1 point on a share nine times in ten, but another choice of orbitals often changes a share by 10 to 60% of itself, and typically moves a centre by 0.1 eV, or by 0.3 for an early metal's d and 0.7 for a metal's p."}, "notes": ["Our DFT code projects the states on free atoms' orbitals, made orthogonal by Löwdin's method, and our own script averages over energy, so counts and shares are approximate.", "A shell's centre is the mean energy of the middle 80% of its filled states, over all its element's atoms, and its marks are the means around their 10% and 90% points. Its count includes its share of the bonds, so a formally empty shell has one too.", "What a shell has below the lowest energy that is counted, as in the 2s bands of N, O and F, is left out, so its count can be short.", "Energies are from the valence-band top, and states are counted down to −12 eV, or −17 for Cs 5p and Tl 6s. A shell may have gaps between its marks, so its centre is a mean and needn't be a level. Weight in a distant band can pull a mark far out, and the centre too.", "The shares of the highest filled and the lowest empty state are means over any states that are degenerate with them. Those within 0.3 eV can differ, since a flatter band nearby can outweigh that state.", "The rest of the states lies in shells that aren't named, such as most elements' outer s, or in no orbital, as between the atoms. Most metals' empty p shells aren't projected on, so their neighbours' counts and shares take in part of that weight.", "The empty d shell of Cs isn't projected on, so the other atoms' shares take in part of that weight.", "These states are calculated without spin–orbit coupling, which would split Cs 5p and Tl 6p.", "The remaining notes are on the crystal's structure and ground state.", "In our tests on compounds of Rh, Ir, Pd, Pt or Au with oxygen or a halogen, the gap in r²SCAN was typically 30 to 50% narrower than HSE06's, which may itself be too wide.", "With spin–orbit coupling a gap in r²SCAN is usually too narrow, so it needn't be nearer the real one than the gap without."], "values": {"filled_shells": {"Cs 5p": {"electrons_per_atom": 5.9, "centre_eV": -7.45, "lower_mark_eV": -7.6, "upper_mark_eV": -5.7}, "Tl 6s": {"electrons_per_atom": 1.9, "centre_eV": -3.44, "lower_mark_eV": -6.0, "upper_mark_eV": -1.9}, "Tl 6p": {"electrons_per_atom": 0.4, "centre_eV": -4.26, "lower_mark_eV": -7.2, "upper_mark_eV": -1.0}, "Rh 4d": {"electrons_per_atom": 7.1, "centre_eV": -1.8, "lower_mark_eV": -5.8, "upper_mark_eV": -0.1}, "F 2p": {"electrons_per_atom": 5.6, "centre_eV": -4.18, "lower_mark_eV": -5.8, "upper_mark_eV": -2.5}}, "shares_within_0.3_eV_of_the_valence_band_top_percent": {"Rh 4d": 72, "F 2p": 24, "Tl 6p": 1, "Tl 6s": 1, "the rest": 1}, "shares_within_0.3_eV_of_the_conduction_band_bottom_percent": {"Rh 4d": 62, "F 2p": 23, "Tl 6p": 8, "the rest": 7}, "shares_of_the_highest_filled_state_percent": {"Rh 4d": 66, "F 2p": 30, "Tl 6s": 3, "Tl 6p": 1, "the rest": 1}, "shares_of_the_lowest_empty_state_percent": {"Rh 4d": 55, "Tl 6p": 17, "F 2p": 17, "the rest": 11}}, "structure": {"cell": {"a": 5.97, "b": 7.173, "c": 10.981, "beta": 121.93}, "sites": [["Cs", "2a", 0, 0, 0], ["Tl", "4e", 0.2428, 0.0319, 0.7298], ["Rh", "2d", 0.5, 0, 0.5], ["F", "4e", 0.2361, 0.0984, 0.3061], ["F", "4e", 0.2099, 0.6359, 0.0009], ["F", "4e", 0.4282, 0.2142, 0.5899]], "relaxed_in": "r²SCAN", "starting_structure": "a calculated one from the Alexandria database"}, "ground_state": {"method": "r²SCAN", "program": "our DFT code", "energy_above_hull_meV_per_atom": 29, "magnetic_order": "none"}, "notes_on_the_results": {"notes": ["The highest energy at which Cs 5p holds most of the states is −7.42 eV, and the next band begins 1.10 eV above that."]}, "run_times": {"this_property": ["Our DFT code, r²SCAN single point with density of states (20 atoms, 60 k-points, 480-point k-mesh for the density of states): 43 s on 16 vCPUs (Intel Xeon)."]}}